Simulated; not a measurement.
{"formula": "C16H11NO2", "space_group": "P-1", "property": "band gap", "method": {"name": "HSE06, without phonons or spin–orbit coupling, but for the values that name the coupling", "program": "dft", "known_error": ""}, "notes": ["Coordinates of k are in the reciprocal axes of the conventional cell."], "structure": {"cell": {"a": 6.995, "b": 9.397, "c": 9.173, "alpha": 105.44, "beta": 92.91, "gamma": 103.96}, "sites": [["C", "2i", 0.003, 0.133, 0.3508], ["C", "2i", 0.0465, 0.1369, 0.8016], ["C", "2i", 0.0726, 0.7366, 0.6098], ["C", "2i", 0.1135, 0.0009, 0.7638], ["C", "2i", 0.1238, 0.8598, 0.2783], ["C", "2i", 0.1511, 0.2758, 0.9242], ["C", "2i", 0.1842, 0.1257, 0.4249], ["C", "2i", 0.1899, 0.4202, 0.8998], ["C", "2i", 0.2041, 0.2701, 0.0711], ["C", "2i", 0.2371, 0.9896, 0.3899], ["C", "2i", 0.2528, 0.7372, 0.6773], ["C", "2i", 0.2804, 0.5485, 0.0194], ["C", "2i", 0.2991, 0.9976, 0.8296], ["C", "2i", 0.2933, 0.4044, 0.1845], ["C", "2i", 0.3208, 0.2599, 0.5399], ["C", "2i", 0.3672, 0.8692, 0.7879], ["H", "2i", 0.0139, 0.3642, 0.4767], ["H", "2i", 0.1542, 0.4325, 0.7883], ["H", "2i", 0.171, 0.1619, 0.0977], ["H", "2i", 0.1733, 0.7562, 0.2531], ["H", "2i", 0.308, 0.6364, 0.6426], ["H", "2i", 0.3128, 0.6618, 1.0027], ["H", "2i", 0.3351, 0.4044, 0.3002], ["H", "2i", 0.3706, 0.9821, 0.448], ["H", "2i", 0.3921, 0.1008, 0.9096], ["H", "2i", 0.5125, 0.8712, 0.8369], ["H", "2i", 0.4664, 0.6821, 0.294], ["O", "2i", 0.3209, 0.3932, 0.5538], ["O", "2i", 0.4461, 0.2216, 0.6257], ["N", "2i", 0.3323, 0.5418, 0.1592]], "relaxed_in": "r²SCAN+rVV10", "starting_structure": "a measured one from the Crystallography Open Database"}, "values": {"band_gap_eV": 3.11, "gap_type": "indirect", "valence_top_at": "Γ", "conduction_bottom_at": "zone-boundary point k = (0.5, 0, 0)", "least_direct_gap_eV": 3.24, "least_direct_gap_at": "Γ", "band_gap_with_spin_orbit_eV": 3.11}, "ground_state": {"method": "r²SCAN+rVV10", "program": "dft", "energy_above_hull_meV_per_atom": 186, "band_gap_eV": 2.48, "magnetic_order": "none"}, "notes_on_the_results": {"notes": ["Spin–orbit coupling doesn't change the gap in r²SCAN on this structure, and so is taken not to change HSE06's.", "The remaining notes are on the crystal's structure and ground state.", "Its volume ends 7% smaller than in the measured structure from which it began. The calculation leaves out thermal and zero-point expansion."]}, "run_times": {"this_property": ["HSE06 single point with band energies (60 atoms, 24 k-points, bands at 4 k-points): 61 s on 32 vCPUs (Intel Xeon).", "r²SCAN single point, 2 runs (60 atoms): 11 s (24 k-points) and 39 s (80 k-points) on 16 vCPUs (Intel Xeon).", "r²SCAN single point with band energies, 3 runs (60 atoms, 24 k-points): from 9 s (bands at 30 k-points) to 15 s (bands at 77 k-points) on 16 vCPUs (AMD EPYC), summing to 36 s.", "r²SCAN+SOC single point with band energies (60 atoms, 24 k-points, with a search for the band edges over many further k-points): 25 s on 16 vCPUs (Intel Xeon).", "Together these used 62 vCPU-minutes.", "Of these, the runs added for a study of the band edges with spin–orbit coupling (methods run: r²SCAN, r²SCAN+SOC) used 30 vCPU-minutes.", "A calculation may also rest on runs that weren't added for it."]}}